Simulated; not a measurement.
{"formula": "MgPu2I6", "space_group": "C2/m", "property": "refractive index and optical absorption", "method": {"name": "r²SCAN+rVV10 by independent particles, moved to HSE06's gap, without excitons, local fields, phonons or spin–orbit coupling", "program": "dft", "known_error": "We have no test on magnets, and in our tests on 54 other crystals with direct gaps over 1.2 eV, it missed the refractive index measured below the gap by 3% on average."}, "notes": ["Spin–orbit coupling, which is left out, splits a partly filled f shell, and may change the gap and this spectrum markedly.", "The onsets share the error of HSE06's gap. We have no test on such magnets, and in our tests on four magnetic dioxides of actinides HSE06 missed the measured gap by 0.3 eV on average.", "Coordinates of k are in the reciprocal axes of the conventional cell.", "The remaining notes are on the crystal's structure and ground state.", "A partly filled 5f shell has several states in r²SCAN, and a calculation can end in one that is up to 0.1 eV per atom above the lowest, with another gap and another ranking of the magnetic orders. In our tests, r²SCAN put plutonium's dihalides, Pu₂Cl₅ and Pu₂Br₅ 50 to 150 meV per atom below mixtures of the metal and the trihalide. That is doubtful, since a study of the phase diagram of Pu and PuCl₃ found no lower chloride (Los Alamos report LADC-5728).", "r²SCAN puts the filled 5f levels of plutonium too high and the empty ones too low, so the real gap may be much wider than r²SCAN's, as it was by 1.5 to 2 eV in our tests of three dioxides.", "r²SCAN+rVV10 can choose the wrong magnetic order, or give one to a crystal that really has none."], "caution": "Some of these results are doubtful; see the notes after them.", "values": {"refractive_index_at_long_wavelengths": 2.6, "electronic_permittivity": 6.92, "refractive_index_at_589_nm": 1.72, "refractive_index_at_589_nm_by_polarisation": {"along b": 1.09, "at 40° from c": 1.89, "at 22° from a": 2.18}, "birefringence_at_long_wavelengths": 0.993, "birefringence_at_589_nm": 1.091, "abbe_number": null, "onset_of_direct_absorption_at_1_per_μm_eV": 1.1, "onset_above_band_gap_eV": 0.1, "onset_of_direct_absorption_at_10_per_μm_eV": 1.22, "direct_absorption_at_589_nm_per_μm": 7.4, "efficiency_of_an_ideal_solar_cell_0.5_μm_thick_by_direct_absorption_percent": 28.7}, "structure": {"cell": {"a": 16.496, "b": 4.175, "c": 10.385, "beta": 108.24}, "sites": [["Mg", "2a", 0, 0, 0], ["Pu", "4i", 0.3205, 0, 0.6419], ["I", "4i", 0.0258, 0, 0.2963], ["I", "4i", 0.3194, 0, 0.3386], ["I", "4i", 0.3705, 0, 0.971]], "relaxed_in": "r²SCAN+rVV10", "starting_structure": "a calculated one from the Alexandria database"}, "ground_state": {"method": "r²SCAN+rVV10", "program": "dft", "energy_above_hull_meV_per_atom": 35, "magnetic_order": "ferromagnetic", "kind_of_order_is_decided_in_this_method": false}, "notes_on_the_results": {"notes": ["Every transition is moved up by 0.85 eV, which makes the least direct gap 1.10 eV, as in HSE06. The band gap in HSE06 is 1.00 eV, and without phonons nothing is absorbed between the two.", "The transition across r²SCAN+rVV10's least direct gap, at a point near k = (0.97, 0.39, −0.48), is forbidden or nearly so: its Kane energy 2|p|²/m is under 0.01 eV. No transition at that point up to 3.0 eV higher has a mean Kane energy of 1 eV.", "Some polarisation reaches 1 per μm at 1.10 eV, and at 1.55 eV all of them do, a spread of 0.45 eV. The first polarisation lies along b and the last at 23° from a, 90° apart.", "Up to 8 eV, the mean ε₂, smoothed by 0.1 eV, has peaks of 9.7 at 1.3 eV and 1.4 at 2.8 eV.", "Light of 589 nm lies above the direct gap, so the index there is the real part of a complex one, which we haven't tested and which can change fast with the wavelength. The mean index rises by 0.2966 from 656 to 486 nm, for an Abbe number of 2.5, which doesn't count, since the crystal absorbs at or near those wavelengths.", "The mean indices, the absorption, its onsets and the efficiency are from n and k averaged over the three principal polarisations, whose permittivities are the eigenvalues of the complex tensor. The electronic permittivity is the mean of those eigenvalues in the static limit, and so needn't be the mean index squared. At 589 nm the three polarisations have indices of 1.09, 1.89 and 2.18, and coefficients 4πk/λ of 17, 3.9 and 1.1 per μm. The onsets that are given for single polarisations are for linear ones, which needn't be these. Where the polarisations differ much, a real film or powder can be far from their mean, depending on its grains' size and orientation.", "Sunlight (AM1.5G) offers 48.2 mA/cm² above the band gap of 1.00 eV, of which a film 500 nm thick on a mirror, with no reflection at its front, absorbs 44.0 by direct transitions. With only the radiative loss of a perfect absorber with that gap, a film's efficiency would be 28.7%. That is as uncertain as the absorption near the edge.", "The shift exceeds the gap that it corrects, so the strength of the absorption near the edge is uncertain. Where that absorption is strong, the index is uncertain too, even at long wavelengths. In a magnet one shift for all transitions is crude, and those within an ion's own shell, which colour many such crystals, are missing. Local fields would lower the index and the absorption most for light polarised perpendicular to its layers. In our tests on four layered semiconductors, that index less the one within the layers was 0.2 to 0.6 too high, so a large birefringence may be half the real one, and a small one many times too small or of the wrong sign. With Pu, spin–orbit coupling could lower the edge by anything from almost nothing to about 1.2 eV, and no value from this spectrum is corrected for that. If p, d or f levels of Pu and I form a band edge, spin–orbit coupling mixes them, which can brighten a weak or forbidden transition, though not one that parity forbids, and can shrink the spread between polarisations. r²SCAN+rVV10 misplaces the f levels of Pu, so the transitions from or to them are unreliable.", "The remaining notes are on the crystal's structure and ground state.", "The ground state's moments on plutonium are the spins alone, without the orbital moments that spin–orbit coupling brings. The real moments on plutonium, and their order, may be quite different, or they may vanish.", "The magnetic order is undecided, since the lowest states are too close to rank with confidence."]}, "run_times": {"this_property": ["HSE06 single point with band energies, 2 runs (9 atoms, 25 k-points, bands at 13 k-points, spin-polarised): 12 to 16 min each on 16 vCPUs (Intel Xeon).", "PBEsol+U single point, 2 runs (9 atoms, 10 k-points, spin-polarised): 20 to 56 s each on 4 vCPUs (Intel Xeon).", "PBEsol+U search for the lowest filling of the orbitals (9 atoms, 10 k-points, spin-polarised, light settings): 3.2 min on 4 vCPUs (Intel Xeon).", "r²SCAN+rVV10 single point with independent-particle optics, 2 runs (9 atoms, 120 k-points, spin-polarised): 1.9 min (1 k-point for the optics, 37 empty bands) and 9.6 min (82 empty bands, k·p interpolation between the k-points) on 16 vCPUs (Intel Xeon).", "Together these used 11 vCPU-hours."]}}